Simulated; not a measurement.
{"formula": "Cu2MgO4", "space_group": "I4_1/a", "property": "point defect", "of": {"defect": "interstitial Cu"}, "method": {"name": "r²SCAN supercell at one k-point, searched from several starting structures in PBEsol, relaxed in VASP, given its energies by single points in our DFT code, corrected for its size, and set against HSE06's band edges", "program": "VASP 6.6.1 for the supercells' structures, with our DFT code for their energies, our DFT code for the band edges and the permittivity, our DFT code for the search for higher spins, and pydefect 0.10.1 for the correction", "known_error": "This sort of defect wasn't checked systematically, but donors' levels deeper than 0.1 eV were 0.4 eV from measured ones on average, and anion vacancies' 0.6 eV; formation energies were 0.5 eV off for Schottky and Frenkel pairs, nearly all in halides, and a like calculation of neutral oxygen vacancies was 0.8 eV off. All those tests but the oxygen vacancies' had VASP's energies for the supercells, and not our DFT code's. For those energies the cells weren't relaxed again in our DFT code, which would usually change the energies only slightly. A capture's relaxation and emission peak are more sensitive to that."}, "notes": ["Charges from +3 to +1 were calculated, in a supercell of 84 atoms whose images lie 9.7 Å apart. There, at one mean-value k-point, away from Γ, VASP relaxed nine defect structures with PBEsol, and then, with r²SCAN, the best at each charge that the defect held. A relaxation stops, often at its first step in the second functional, once it is predicted to gain under 4 meV more in the first or 8 meV in the second, and that gain is counted. One that runs out of steps may have up to 50 meV left. The size correction (after Kumagai and Oba) uses a static permittivity of 11 to 24 by axis.", "By these energies the crystal can't form from O₂ at 1000 K and 1 bar (−1.10 eV for O), so, of the growths that its competing phases allow, the one that needs the least of that gas is taken, whether or not it is the best. These energies put the crystal 10 meV per atom above its competing phases of other formulas, which is within the functional's error, so it is taken as level with them, which narrows the chemical potentials' range or fixes them. From its element at 0 K, whatever else that would form, it costs 1.56 eV less.", "Where Cu has a partly filled d or f shell, its levels are less sure, since r²SCAN misplaces such a shell.", "The remaining notes are on the crystal's structure and ground state.", "In our tests on oxides and fluorides of Cu or Ag that is beyond divalent, the gap in r²SCAN was typically 45 to 65% narrower than HSE06's, which may itself be too wide."], "caution": "Some of these results are doubtful; see the notes after them.", "structure": {"origin_choice": 2, "cell": {"a": 5.368, "c": 9.313}, "sites": [["Cu", "8c", 0, 0, 0], ["Mg", "4b", 0, 0.25, 0.625], ["O", "16f", 0.1569, 0.0468, 0.8272]], "relaxed_in": "r²SCAN", "starting_structure": "a calculated one from the Alexandria database"}, "values": {"host_band_gap_eV": 2.12, "stable_charges": null, "transition_levels": [{"charges": "+3/+2", "above_valence_band_eV": null, "below_conduction_band_eV": null}, {"charges": "+2/+1", "above_valence_band_eV": 1.35, "below_conduction_band_eV": 0.77}, {"charges": "+1/0", "above_valence_band_eV": null, "below_conduction_band_eV": null}], "formation_energy_with_fermi_level_at_valence_band_top_eV": {"+3": null, "+2": 0.01, "+1": 1.35, "0": null}, "formation_energy_with_fermi_level_in_mid_gap_eV": 2.12, "growth_for_these_energies": {"chemical_potentials_from_elements_at_0_K_eV": {"Cu": -1.56}, "in_equilibrium_with": ["the phases into which the crystal would decompose, in its place", "solid Cu₃O₄ (structure by analogy)"]}, "unpaired_electrons": {"+3": null, "+2": 1, "+1": 0}, "capture_of_a_carrier": {"charge_before": 1, "captures": "hole", "zero_phonon_line_eV": 1.35, "relaxation_energy_eV": 0.22, "mean_phonon_energy_meV": 36, "huang_rhys_factor": null, "classical_barrier_to_nonradiative_capture_eV": null, "emission_peak_if_radiative_eV": 1.13, "emission_width_at_300_K_eV": 0.27}}, "ground_state": {"method": "r²SCAN", "program": "our DFT code", "energy_above_hull_meV_per_atom": 12, "magnetic_order": "none"}, "notes_on_the_results": {"notes": ["Aligned by the mean electrostatic potential, HSE06's valence-band top lies 0.93 eV below r²SCAN's, and its conduction-band bottom 0.33 eV above r²SCAN's, whose gap is 0.86 eV with the supercell's settings. Unless it is said below, a deep level stays put while those edges move, so its depth changes by that edge's shift.", "The formation energies and levels are from single points in our DFT code with r²SCAN, at the same k-point, on the structures that VASP relaxed: the perfect cell's and the defect's at charges of +3, +2 and +1. The elements' energies are our DFT code's too, as the chemical potentials are. The structures, the spins, the orbitals that decide which states count, the band masses and the relaxation that follows a capture are VASP's. So are r²SCAN's own gap and band edges above.", "The level (+1/0) isn't settled: at a charge of 0, its electron might trap itself in so polar a crystal, and no distortion that would trap it was calculated. It isn't known whether the defect can turn negative.", "At a charge of +3, it has 3 O at 1.79 to 1.92 Å, and one Mg atom has moved 0.9 Å away from it. At a charge of +2, with one unpaired electron and 50% of the atoms' spin on one Cu, it has 3 O at 1.82 to 1.89 Å, and one Mg atom has moved 0.8 Å away from it. At a charge of +1, it has 3 O at 1.84 Å, and one Mg atom has moved 0.8 Å away from it.", "Where a closed shell's last filled and first empty orbitals lay close in energy and were at least partly localised, our DFT code relaxed it in r²SCAN both without spin and as a triplet. For the charge of +3, where they lay 0.20 eV apart, the triplet puts a hole into the valence band, and so isn't counted as a state of the defect; its total energy is 0.04 eV lower than the closed shell's. With the true, wider gap the defect might hold such a triplet, so the spin at +3 is unsure in r²SCAN. No state with opposed spins and no net moment was sought.", "At a charge of +1 the defect can capture a hole from the valence-band top, which frees 1.35 eV. The atoms then move, by 2.3 amu^½ Å in mass-weighted distance, and give 0.22 eV to phonons, so the emission peaks at 1.13 eV. Of that relaxation, 0.09 eV is the correction for the cell's size, mostly for the ions' polarisation beyond it. The motion and its forces are only those within the cell. By the forces that set off that motion, the phonons' mean energy is 36 meV. That makes the band 0.21 eV wide at half its height in the cold, and 0.27 eV at 300 K. The classical barrier to capture and the Huang–Rhys factor are too sensitive to the small forces that were left on the initial structure to be given. Any error in HSE06's gap passes into these energies. Stiff modes rule the phonons' mean energy, so a Huang–Rhys factor made from it would be a lower bound. This isn't the light of a transition within Cu's own d or f shells, which wasn't calculated. In our tests in GaN, this method's emission peaks were 0.15 to 0.9 eV too low.", "This method gives each carrier all of its band edge's move from r²SCAN to HSE06, or none of it, though a carrier may really take a part. Carriers that several atoms near the defect share are given none, which may leave the calculated state too low at a charge of +3. So the energy at a charge of +3 turns on that, and isn't settled. That leaves the list of stable charges and the level (+3/+2) unsettled.", "These further numbers aren't settled. With a calculated band mass of 1.9 free-electron masses, a hydrogen-like model would bind the electron at a charge of 0 by roughly 0.12 eV.", "These numbers aren't settled, and are only for information. The charges that came out stable are +3, +2, +1 and 0. With the Fermi level at the valence-band top, the formation energy came out at −0.43 eV at a charge of +3 and 3.35 eV or less at 0. A bound isn't a run's energy, but that of the next charge with a weakly bound carrier added. Counted from the valence-band top, the runs put the level (+3/+2) at 0.44 eV.", "The size correction reaches 1.6 eV, so the energy at a charge of +3 is less sure. Each charge's spin was chosen at a k-point that splits degenerate levels, and in PBEsol unless another came close there or a triplet was run as above, so a higher one may be the true one. Only its likeliest places were calculated, so a lower one may have been missed. Only the nearest neighbours are listed, so longer bonds may be left out."]}, "run_times": {"this_property": ["Our DFT code, r²SCAN single point (14 atoms, 75 k-points): 3 s on 4 vCPUs (AMD EPYC).", "Our DFT code, HSE06 single point with band energies (14 atoms, 5×5×5 k-mesh, bands at 1 k-point): 47 s on 16 vCPUs (Intel Xeon).", "Our DFT code, r²SCAN single point with band energies (14 atoms, 128 k-points, bands at 4 k-points): 4 s on 4 vCPUs (AMD EPYC).", "Our DFT code, r²SCAN DFPT Γ-point phonons, permittivity and Born charges with their ground state (14 atoms, 6×6×6 k-mesh, further k-points of its own for the field's response): 47 s on 16 vCPUs (AMD EPYC).", "pydefect, finite-size charge corrections, 15 runs: 2 to 4 s each on 4 vCPUs, summing to 35 s.", "Our DFT code, r²SCAN relaxation of a supercell's atoms, to compare its spins, 2 runs (85 atoms, 1 k-point): 88 s (3 steps) and 5.8 min (spin-polarised, 7 steps) on 4 vCPUs (Intel Xeon).", "Our DFT code, r²SCAN single point, 4 runs (1 k-point): from 37 s (84 atoms) to 99 s (85 atoms, spin-polarised, charged cell) on 4 vCPUs (Intel Xeon), summing to 4.3 min.", "Its runs, timed or not, include those on the perfect crystal, and any on an element, but not those behind its hull of competing phases."]}}